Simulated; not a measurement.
{"formula": "KBaTaS4", "space_group": "P2_1/m", "property": "spin–orbit splittings at the band edges", "method": {"name": "r²SCAN with spin–orbit coupling", "program": "dft", "known_error": "In our tests on 11 semiconductors with no atom heavier than tellurium, r²SCAN's split-off energies were typically 5% under the measured ones (in Carrier and Wei, arXiv:cond-mat/0403409), while its gaps are usually too narrow, and its spin splittings have had only one test against measurement (Sakano et al., arXiv:1205.3005)."}, "notes": ["The bands, and so the gap, were made self-consistent with spin–orbit coupling, with no atom moved.", "The crystal has an inversion, which with time reversal keeps every level twofold, so no band's spins are split.", "Coordinates of k are in the reciprocal axes of the conventional cell.", "The remaining notes are on the crystal's structure and ground state.", "The gap in r²SCAN+rVV10 is typically 20 to 30% too narrow, by our tests."], "caution": "The crystal's structure or ground state is in some doubt; see the notes after the results.", "structure": {"cell": {"a": 7.168, "b": 6.889, "c": 8.779, "beta": 107.77}, "sites": [["K", "2e", 0.2077, 0.25, 0.4278], ["Ba", "2e", 0.2717, 0.25, 0.9485], ["Ta", "2e", 0.7057, 0.25, 0.7909], ["S", "2e", 0.8785, 0.25, 0.0563], ["S", "2e", 0.9086, 0.25, 0.637], ["S", "4f", 0.4993, 0.0081, 0.2581]], "relaxed_in": "r²SCAN+rVV10", "starting_structure": "a calculated one from the Alexandria database"}, "values": {"r²SCAN_gap_without_the_coupling_eV": 2.87, "r²SCAN_gap_with_the_coupling_eV": 2.87, "valence_top_at": "near k = (0.25, 0, 0.08)", "conduction_bottom_at": "Γ", "valence_spin_splitting_meV": 0, "valence_spin_splitting_coefficient_α_eV_Å": 0, "conduction_spin_splitting_meV": 0, "conduction_spin_splitting_coefficient_α_eV_Å": 0}, "ground_state": {"method": "r²SCAN+rVV10", "program": "dft", "energy_above_hull_meV_per_atom": 16, "magnetic_order": "none"}, "notes_on_the_results": {"notes": ["Without the coupling, neither edge is a threefold level that lies clear of the other bands, so no split-off energy is given.", "The remaining notes are on the crystal's structure and ground state.", "The crystal lies 16 meV per atom above another structure of this formula, one built by analogy with a form of RbBaTaS₄, in space group Pnma."]}, "run_times": {"this_property": ["r²SCAN single point, 2 runs (14 atoms): 13 s (24 k-points) and 23 s (96 k-points) on 4 vCPUs (Intel Xeon).", "r²SCAN single point with band energies (14 atoms, 24 k-points, bands at 75 k-points): 15 s on 16 vCPUs (Intel Xeon).", "r²SCAN single point with band energies (14 atoms, 24 k-points, bands at 27 k-points): 17 s on 4 vCPUs (Intel Xeon).", "r²SCAN+SOC single point with band energies (14 atoms, 24 k-points, with a search for the band edges over many further k-points): 27 s on 16 vCPUs (Intel Xeon).", "Together these used 15 vCPU-minutes."]}}